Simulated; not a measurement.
{"formula": "ScGe2", "space_group": "I4_1/amd", "property": "relaxed structure and formation energy", "method": {"name": "r²SCAN", "program": "dft", "known_error": "On alloys and other crystals with few anions or none in our tests, it missed measured formation enthalpies by 0.05 eV per atom and volumes by 1.5% on average. Its competing phases and elements may have used one too. Put on one zero, their energies agreed within 0.13 meV per atom in nine of ten, but about one magnetic run in fifty ended in another state."}, "notes": ["A learned potential took the relaxation's first steps, and DFT finished it. No distortion of lower symmetry was looked for, except any that an order of spins or orbitals brings, so the crystal may be unstable against one.", "The hull is built from a list of measured and predicted phases of these elements, in the same method. Most of those were relaxed by a learned potential and then loosely by DFT, which in a few left the potential's cell as it was.", "In our tests the cohesive energies of 22 transition metals missed by 0.4 eV per atom on average, and a compound carries its elements' errors in proportion.", "The states at the Fermi level are averaged over about 0.1 eV.", "A label such as Ge1 counts that element's sites, in the structure's order.", "The formation energy is relative to hcp Sc (ferromagnetic in r²SCAN, unlike the real metal; the moments lower it by about 40 meV per atom) and diamond Ge."], "values": {"formation_energy_eV_per_atom": -0.573, "energy_above_hull_meV_per_atom": 24, "cohesive_energy_eV_per_atom": 4.5, "band_gap_eV": 0.0, "states_at_fermi_level_per_eV_per_atom": 0.4, "unenhanced_sommerfeld_coefficient_mJ_per_K2_per_mol_of_atoms": 0.93, "density_g_per_cm3": 5.72, "volume_Å3_per_atom": 18.39, "magnetic_order": "none", "dimensions_of_bonding": 3, "is_polar": false, "nearest_neighbours_Å": {"Ge–Ge": 2.54, "Sc–Ge": 2.8}, "neighbours": {"Sc": "10 Ge (4 at 2.80, 4 at 2.93 and 2 at 3.07 Å) and 2 Sc at 3.66 Å", "Ge1": "4 Ge at 2.70 Å and 4 Sc at 2.93 Å", "Ge2": "4 Ge at 2.70 Å and 4 Sc at 2.93 Å", "Ge3": "2 Ge at 2.54 Å (98° apart) and 6 Sc (4 at 2.80 and 2 at 3.07 Å)"}, "lowest_mixture_of_other_formulas": [{"formula": "ScGe", "space_group": "Cmcm", "share_of_atoms": 0.667, "formation_energy_eV_per_atom": -0.895, "structure_is_from": "the Materials Project"}, {"formula": "Ge", "share_of_atoms": 0.333}], "energy_above_that_mixture_meV_per_atom": 24}, "measured": ["Measured on Ge2Sc (Cmcm): band gap 0 eV (a metal, no gap)."], "structure": {"origin_choice": 2, "cell": {"a": 3.821, "c": 30.24}, "sites": [["Sc", "8e", 0, 0.25, 0.0516], ["Ge", "4a", 0, 0.75, 0.125], ["Ge", "4b", 0, 0.25, 0.375], ["Ge", "8e", 0, 0.25, 0.2223]], "relaxed_in": "r²SCAN", "before_relaxation": {"source": "a calculated one from the Alexandria database", "space_group": "I4_1/amd", "origin_choice": 2, "cell": {"a": 3.868, "c": 29.738}, "sites": [["Sc", "8e", 0, 0.25, 0.0506], ["Ge", "4a", 0, 0.75, 0.125], ["Ge", "4b", 0, 0.25, 0.375], ["Ge", "8e", 0, 0.25, 0.2206]]}}, "notes_on_the_results": {"notes": ["Another structure of this formula, one from the Materials Project in space group Cmcm, lies 2 meV per atom below the crystal, which counts as a tie, and has nearly the same volume.", "The relaxed crystal is itself among the listed phases, one built by analogy with a form of ScSn₂.", "No lower state came from starting with parallel spins."]}, "run_times": {"relaxation_and_ground_state": ["The learned potential PET-MAD, first guess at the structure, which DFT may not use (12 atoms): 15 s on 4 vCPUs (Intel Xeon).", "r²SCAN single point, 5 runs (12 atoms): from 11 s (243 k-points, light settings) to 18 s (400 k-points) on 4 vCPUs (AMD EPYC), summing to 77 s.", "r²SCAN relaxation, 2 runs (12 atoms): 8 s (200 k-points, 5 steps) and 12 s (400 k-points, 4 steps) on 16 vCPUs (AMD EPYC).", "r²SCAN single point with band energies (12 atoms, 200 k-points, bands at 119 k-points): 10 s on 16 vCPUs (AMD EPYC).", "Together these used 14 vCPU-minutes."]}}